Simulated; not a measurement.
{"formula": "Cs2PdPu3O12", "space_group": "R-3", "property": "orbital make-up of the electronic states", "method": {"name": "r²SCAN+U (U = 1 eV on Pu), with Löwdin's projections of the states", "program": "dft", "known_error": "We haven't tested it with a U on an f shell, and without a U another choice of orbitals often changes a share by 10 to 60% of itself, and typically moves a centre by 0.1 eV, or by 0.3 for an early metal's d and 0.7 for a metal's p."}, "notes": ["The DFT code projects the states on free atoms' orbitals, made orthogonal by Löwdin's method, and our own script averages over energy, so counts and shares are approximate.", "A shell's centre is the mean energy of the middle 80% of its filled states, over all its element's atoms, and its marks are the means around their 10% and 90% points. Its count includes its share of the bonds, so a formally empty shell has one too.", "What a shell has below the lowest energy that is counted, as in the 2s bands of N, O and F, is left out, so its count can be short.", "Energies are from the valence-band top, and states are counted down to −12 eV, or −17 for Cs 5p. A shell may have gaps between its marks, so its centre is a mean and needn't be a level. Weight in a distant band can pull a mark far out, and the centre too.", "The U lowers the filled states of the shell that it acts on and raises the empty ones, so these figures depend on its size.", "In reality the 5f states of Pu are much changed by spin–orbit coupling and by correlation, which are left out, so their figures are only a rough guide.", "The shares of the highest filled and the lowest empty state are means over any states that are degenerate with them. Those within 0.3 eV can differ, since a flatter band nearby can outweigh that state.", "The rest of the states lies in shells that aren't named, such as most elements' outer s, or in no orbital, as between the atoms. Most metals' empty p shells aren't projected on, so their neighbours' counts and shares take in part of that weight.", "The empty d shell of Cs isn't projected on, so the other atoms' shares take in part of that weight.", "The d shell of Pu is wide enough to take in part of the neighbours' states, so its weight in the filled states can be too high.", "These states are calculated without spin–orbit coupling, which would split Cs 5p.", "The remaining notes are on the crystal's structure and ground state.", "With spin–orbit coupling a gap in r²SCAN+U is usually too narrow, so it needn't be nearer the real one than the gap without.", "r²SCAN+U can choose the wrong magnetic order, or give one to a crystal that really has none."], "caution": "The crystal's structure or ground state is in some doubt; see the notes after the results.", "values": {"filled_shells": {"Cs 5p": {"electrons_per_atom": 5.9, "centre_eV": -7.18, "lower_mark_eV": -7.3, "upper_mark_eV": -6.8}, "Pd 4d": {"electrons_per_atom": 7.8, "centre_eV": -3.71, "lower_mark_eV": -5.8, "upper_mark_eV": -0.6}, "Pu 6d": {"electrons_per_atom": 1.6, "centre_eV": -3.74, "lower_mark_eV": -5.5, "upper_mark_eV": -1.9}, "Pu 5f": {"electrons_per_atom": 4.8, "centre_eV": -2.0, "lower_mark_eV": -3.7, "upper_mark_eV": -0.5}, "O 2p": {"electrons_per_atom": 4.5, "centre_eV": -2.76, "lower_mark_eV": -4.8, "upper_mark_eV": -0.9}}, "shares_within_0.3_eV_of_the_valence_band_top_percent": {"Pu 5f": 54, "O 2p": 39, "Pd 4d": 2, "Pu 6d": 1, "the rest": 4}, "shares_within_0.3_eV_of_the_conduction_band_bottom_percent": {"Pu 5f": 62, "O 2p": 22, "Pd 4d": 9, "Pu 6d": 1, "the rest": 5}, "shares_of_the_highest_filled_state_percent": {"Pu 5f": 53, "O 2p": 42, "Pu 6d": 1, "the rest": 4}, "shares_of_the_lowest_empty_state_percent": {"Pu 5f": 89, "O 2p": 9, "the rest": 2}, "other_spins_edge_below_the_valence_band_top_eV": 0.31, "other_spins_edge_above_the_conduction_band_bottom_eV": 0.56, "top_and_bottom_have_opposite_spins": false}, "structure": {"cell": {"a": 7.893, "c": 17.789}, "sites": [["Cs", "6c", 0, 0, 0.37], ["Pd", "3a", 0, 0, 0], ["Pu", "9d", 0.5, 0, 0.5], ["O", "18f", 0.0801, 0.514, 0.8593], ["O", "18f", 0.0893, 0.5437, 0.6063]], "relaxed_in": "r²SCAN+U (U = 1 eV on Pu)", "starting_structure": "a calculated one from the Alexandria database"}, "ground_state": {"method": "r²SCAN+U", "program": "dft", "energy_above_hull_meV_per_atom": 65, "magnetic_order": "ferromagnetic"}, "notes_on_the_results": {"notes": ["The highest energy at which Cs 5p holds most of the states is −7.04 eV, and the next band begins 0.80 eV above that.", "The remaining notes are on the crystal's structure and ground state.", "The crystal's relaxation began in space group R-3m with 18 atoms in the primitive cell, and didn't keep that symmetry.", "The ground state's moments on plutonium are the spins alone, without the orbital moments that spin–orbit coupling brings. The real moments on plutonium, and their order, may be quite different, or they may vanish.", "The electrons with a U may settle in several states, and this is the lowest that a search found in this cell. An order of f orbitals can distort a crystal far more here than it really does."]}, "run_times": {"this_property": ["r²SCAN+U single point with density of states (18 atoms, 4×4×4 k-mesh, 9×9×9 k-mesh for the density of states, spin-polarised): 2.5 min on 16 vCPUs (Intel Xeon)."]}}